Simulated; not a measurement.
{"formula": "RhPt3Sn4", "space_group": "P2/m", "property": "Mössbauer parameters", "of": {"nucleus": "119Sn"}, "method": {"name": "r²SCAN", "program": "dft", "known_error": "In our tests its isomer shifts missed 27 measured ones by 0.12 mm/s on average, and its splittings were typically a quarter off, and too large for tin(II)."}, "notes": ["The parameters are for atoms at rest. Velocities are for the γ ray of 23.87 keV. The splitting has the sign of eQVzz, for the excited level's tabulated quadrupole moment Q of −132 mb (Stone, IAEA, INDC(NDS)-0833, 2021). A site's number counts its element's sites in the structure's order.", "The isomer shift is against CaSnO₃ or SnO₂, from the density at the nucleus by a straight line that is fitted to the measured shifts of 27 sites. How well it ranks similar crystals hasn't been tested.", "Spin–orbit coupling is left out, which can move the gradients at and beside Pt and Sn. In our tests it moved some heavy elements' by next to nothing, and Bi's in Bi₂Se₃ by over half.", "Where the asymmetry is near 1, the signs and Vzz's axis say little."], "structure": {"cell": {"a": 5.521, "b": 4.09, "c": 7.078, "beta": 90.06}, "sites": [["Rh", "1a", 0, 0, 0], ["Pt", "1d", 0.5, 0, 0], ["Pt", "1f", 0, 0.5, 0.5], ["Pt", "1h", 0.5, 0.5, 0.5], ["Sn", "2m", 0.2482, 0, 0.3287], ["Sn", "2n", 0.2435, 0.5, 0.8392]], "relaxed_in": "r²SCAN", "starting_structure": "a guess, made by putting other elements into another crystal's structure, and relaxing or resizing it with learned potentials"}, "values": {"sites": {"Sn1": {"isomer_shift_mm_per_s": 1.76, "quadrupole_splitting_mm_per_s": -0.6, "Vzz_1e21_V_per_m2": 6.37, "asymmetry": 0.95, "Vzz_axis": "at 66° to its shortest bond (to Rh)"}, "Sn2": {"isomer_shift_mm_per_s": 1.76, "quadrupole_splitting_mm_per_s": 0.65, "Vzz_1e21_V_per_m2": 6.8, "asymmetry": 0.99}}, "mean_isomer_shift_mm_per_s": 1.76}, "ground_state": {"method": "r²SCAN", "program": "dft", "energy_above_hull_meV_per_atom": 0, "magnetic_order": "none"}, "notes_on_the_results": {"notes": ["At Sn2 the asymmetry is so near 1 that the quadrupole splitting and Vzz have no sign.", "By Löwdin's projections, Sn1's valence shell holds 1.48 s and 2.55 p electrons, of which the p orbital along the axis of Vzz holds 0.81 electrons, and the two across it 0.87 each on average; Sn2's valence shell holds 1.47 s and 2.54 p electrons, of which the p orbital along the axis of Vzz holds 0.88 electrons, and the two across it 0.83 each on average. These counts move charge from anions to cations, so they compare only between sites with like neighbours, and to about 0.03 electron. In our tests an imbalance of under 0.2 electron followed the gradient poorly. In a few test crystals an s electron was worth about +3.6 mm/s of shift, and a p electron −0.4."]}, "run_times": {"this_property": ["r²SCAN single point with electric field gradients, 2 runs (8 atoms): 16 s (1,176 k-points) and 41 s (2,464 k-points) on 16 vCPUs (AMD EPYC).", "r²SCAN single point (8 atoms, 540 k-points): 16 s on 16 vCPUs (AMD EPYC).", "Together these used 19 vCPU-minutes."]}}